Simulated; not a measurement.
{"formula": "Eu2BN2I", "space_group": "P2_1/m", "property": "infrared spectrum", "method": {"name": "r²SCAN, from the harmonic vibrations at Γ and the Born charges, with those charges from Berry phases, and with the electronic permittivity in HSE06", "program": "dft", "known_error": "In our tests of r²SCAN on 200 measured infrared and Raman lines of 41 crystals, half of the frequencies were within 1.6% and nine in ten within 7%, soft ones worst, but no intensity was compared with a measurement; none of those tests was on a magnet."}, "notes": ["In our tests HSE06's electronic permittivity was 5% below the measured one in MnO, but 20 and 51% above it in two compounds of Eu.", "By symmetry, the optical modes are 24Ag + 12Bg, seen in Raman spectra alone; and 11Au + 22Bu, seen in infrared spectra alone.", "Only a few kinds of bond are examined in naming a mode's motion, so it may also stretch others.", "The lines are at their harmonic, transverse frequencies. Stability away from Γ wasn't calculated. Intensities are areas, averaged over directions and for a mole of the formula as it's written. A relative one has the largest as 100, and is null where symmetry forbids the line. Brackets give the direction of the field that is absorbed. Only the main shares of the kinetic energy are given.", "The remaining notes are on the crystal's structure and ground state.", "r²SCAN can make the volume of a compound of divalent Eu 5% too small.", "r²SCAN puts europium's filled 4f states too high, so the real gap may be much wider than r²SCAN's.", "The ground state's two gaps alone don't show whether spin–orbit coupling has inverted the bands.", "With spin–orbit coupling a gap in r²SCAN is usually too narrow, unless the bands are inverted, so it needn't be nearer the real one than the gap without.", "r²SCAN can choose the wrong magnetic order, or give one to a crystal that really has none."], "caution": "Some of these results are doubtful; see the notes after them.", "values": {"infrared_active_lines": 33, "strongest_line_cm-1": 1706, "its_intensity_km_per_mol": 1522, "total_intensity_km_per_mol": 4059, "highest_polar_longitudinal_frequency_cm-1": 1757, "lines": [{"frequency_cm-1": 27, "symmetry": "Ag", "relative_intensity": null, "raman_active": true, "kinetic_energy": "Eu 75%, I 18%"}, {"frequency_cm-1": 30, "symmetry": "Au (∥ b)", "relative_intensity": 0, "raman_active": false, "kinetic_energy": "Eu 70%, I 23%"}, {"frequency_cm-1": 36, "symmetry": "Bg", "relative_intensity": null, "raman_active": true, "kinetic_energy": "Eu 63%, I 30%"}, {"frequency_cm-1": 36, "symmetry": "Bu (⊥ b)", "relative_intensity": 0, "raman_active": false, "kinetic_energy": "Eu 59%, I 33%"}, {"frequency_cm-1": 40, "symmetry": "Ag", "relative_intensity": null, "raman_active": true, "kinetic_energy": "Eu 73%, I 21%"}, {"frequency_cm-1": 44, "symmetry": "Bu (⊥ b)", "relative_intensity": 0, "raman_active": false, "kinetic_energy": "Eu 66%, I 28%"}, {"frequency_cm-1": 52, "symmetry": "Bg", "relative_intensity": null, "raman_active": true, "kinetic_energy": "I 83%, Eu 16%"}, {"frequency_cm-1": 52, "symmetry": "Au (∥ b)", "relative_intensity": 0, "raman_active": false, "kinetic_energy": "I 54%, Eu 42%"}, {"frequency_cm-1": 53, "symmetry": "Bg", "relative_intensity": null, "raman_active": true, "kinetic_energy": "Eu 86%"}, {"frequency_cm-1": 54, "symmetry": "Ag", "relative_intensity": null, "raman_active": true, "kinetic_energy": "Eu 78%, I 17%"}, {"frequency_cm-1": 58, "symmetry": "Au (∥ b)", "relative_intensity": 1, "raman_active": false, "kinetic_energy": "I 72%, Eu 26%"}, {"frequency_cm-1": 58, "symmetry": "Bg", "relative_intensity": null, "raman_active": true, "kinetic_energy": "I 62%, Eu 35%"}, {"frequency_cm-1": 61, "symmetry": "Ag", "relative_intensity": null, "raman_active": true, "kinetic_energy": "Eu 91%"}, {"frequency_cm-1": 62, "symmetry": "Bu (⊥ b)", "relative_intensity": 1, "raman_active": false, "kinetic_energy": "I 72%, Eu 26%"}, {"frequency_cm-1": 66, "symmetry": "Ag", "relative_intensity": null, "raman_active": true, "kinetic_energy": "I 94%"}, {"frequency_cm-1": 67, "symmetry": "Au (∥ b)", "relative_intensity": 0, "raman_active": false, "kinetic_energy": "Eu 71%, I 23%"}, {"frequency_cm-1": 68, "symmetry": "Bu (⊥ b)", "relative_intensity": 0, "raman_active": false, "kinetic_energy": "Eu 72%, I 24%"}, {"frequency_cm-1": 71, "symmetry": "Ag", "relative_intensity": null, "raman_active": true, "kinetic_energy": "I 91%"}, {"frequency_cm-1": 71, "symmetry": "Au (∥ b)", "relative_intensity": 0, "raman_active": false, "kinetic_energy": "Eu 94%"}, {"frequency_cm-1": 72, "symmetry": "Bg", "relative_intensity": null, "raman_active": true, "kinetic_energy": "Eu 79%, I 15%"}, {"frequency_cm-1": 73, "symmetry": "Bu (⊥ b)", "relative_intensity": 0, "raman_active": false, "kinetic_energy": "Eu 63%, I 34%"}, {"frequency_cm-1": 79, "symmetry": "Bu (⊥ b)", "relative_intensity": 0, "raman_active": false, "kinetic_energy": "Eu 65%, I 32%"}, {"frequency_cm-1": 84, "symmetry": "Ag", "relative_intensity": null, "raman_active": true, "kinetic_energy": "I 67%, Eu 31%"}, {"frequency_cm-1": 86, "symmetry": "Ag", "relative_intensity": null, "raman_active": true, "kinetic_energy": "I 56%, Eu 42%"}, {"frequency_cm-1": 87, "symmetry": "Bg", "relative_intensity": null, "raman_active": true, "kinetic_energy": "Eu 92%"}, {"frequency_cm-1": 88, "symmetry": "Bu (⊥ b)", "relative_intensity": 0, "raman_active": false, "kinetic_energy": "I 52%, Eu 45%"}, {"frequency_cm-1": 91, "symmetry": "Bu (⊥ b)", "relative_intensity": 1, "raman_active": false, "kinetic_energy": "I 66%, Eu 32%"}, {"frequency_cm-1": 96, "symmetry": "Ag", "relative_intensity": null, "raman_active": true, "kinetic_energy": "Eu 71%, I 23%"}, {"frequency_cm-1": 101, "symmetry": "Ag", "relative_intensity": null, "raman_active": true, "kinetic_energy": "Eu 92%"}, {"frequency_cm-1": 109, "symmetry": "Bu (⊥ b)", "relative_intensity": 0, "raman_active": false, "kinetic_energy": "Eu 96%"}, {"frequency_cm-1": 110, "symmetry": "Ag", "relative_intensity": null, "raman_active": true, "kinetic_energy": "Eu 96%"}, {"frequency_cm-1": 123, "symmetry": "Bu (⊥ b)", "relative_intensity": 0, "raman_active": false, "kinetic_energy": "Eu 100%"}, {"frequency_cm-1": 134, "symmetry": "Ag", "relative_intensity": null, "raman_active": true, "kinetic_energy": "Eu 97%"}, {"frequency_cm-1": 205, "symmetry": "Ag", "relative_intensity": null, "raman_active": true, "kinetic_energy": "N 65%, B 23%", "motion": "shifts BN₂ groups"}, {"frequency_cm-1": 223, "symmetry": "Bu (⊥ b)", "relative_intensity": 6, "raman_active": false, "kinetic_energy": "N 66%, B 23%", "motion": "shifts BN₂ groups"}, {"frequency_cm-1": 234, "symmetry": "Bu (⊥ b)", "relative_intensity": 13, "raman_active": false, "kinetic_energy": "N 65%, B 24%", "motion": "shifts BN₂ groups"}, {"frequency_cm-1": 241, "symmetry": "Ag", "relative_intensity": null, "raman_active": true, "kinetic_energy": "N 68%, B 24%", "motion": "shifts BN₂ groups"}, {"frequency_cm-1": 265, "symmetry": "Au (∥ b)", "relative_intensity": 16, "raman_active": false, "kinetic_energy": "N 59%, B 32%", "motion": "shifts BN₂ groups"}, {"frequency_cm-1": 269, "symmetry": "Bg", "relative_intensity": null, "raman_active": true, "kinetic_energy": "N 63%, B 29%", "motion": "shifts BN₂ groups"}, {"frequency_cm-1": 272, "symmetry": "Bg", "relative_intensity": null, "raman_active": true, "kinetic_energy": "N 61%, B 30%", "motion": "shifts BN₂ groups"}, {"frequency_cm-1": 272, "symmetry": "Au (∥ b)", "relative_intensity": 14, "raman_active": false, "kinetic_energy": "N 61%, B 30%", "motion": "shifts BN₂ groups"}, {"frequency_cm-1": 275, "symmetry": "Ag", "relative_intensity": null, "raman_active": true, "kinetic_energy": "N 68%, B 28%", "motion": "shifts BN₂ groups"}, {"frequency_cm-1": 285, "symmetry": "Bu (⊥ b)", "relative_intensity": 14, "raman_active": false, "kinetic_energy": "N 58%, B 34%", "motion": "shifts BN₂ groups"}, {"frequency_cm-1": 299, "symmetry": "Au (∥ b)", "relative_intensity": 0, "raman_active": false, "kinetic_energy": "N 91%", "motion": "turns BN₂ groups"}, {"frequency_cm-1": 300, "symmetry": "Ag", "relative_intensity": null, "raman_active": true, "kinetic_energy": "N 90%", "motion": "turns BN₂ groups"}, {"frequency_cm-1": 300, "symmetry": "Bg", "relative_intensity": null, "raman_active": true, "kinetic_energy": "N 91%", "motion": "turns BN₂ groups"}, {"frequency_cm-1": 300, "symmetry": "Bu (⊥ b)", "relative_intensity": 10, "raman_active": false, "kinetic_energy": "N 64%, B 29%", "motion": "shifts BN₂ groups"}, {"frequency_cm-1": 302, "symmetry": "Au (∥ b)", "relative_intensity": 0, "raman_active": false, "kinetic_energy": "N 93%", "motion": "turns BN₂ groups"}, {"frequency_cm-1": 310, "symmetry": "Bg", "relative_intensity": null, "raman_active": true, "kinetic_energy": "N 91%", "motion": "turns BN₂ groups"}, {"frequency_cm-1": 321, "symmetry": "Ag", "relative_intensity": null, "raman_active": true, "kinetic_energy": "N 62%, B 32%", "motion": "shifts BN₂ groups"}, {"frequency_cm-1": 331, "symmetry": "Bu (⊥ b)", "relative_intensity": 0, "raman_active": false, "kinetic_energy": "N 92%", "motion": "turns BN₂ groups"}, {"frequency_cm-1": 341, "symmetry": "Ag", "relative_intensity": null, "raman_active": true, "kinetic_energy": "N 88%", "motion": "turns BN₂ groups"}, {"frequency_cm-1": 360, "symmetry": "Bu (⊥ b)", "relative_intensity": 0, "raman_active": false, "kinetic_energy": "N 94%", "motion": "turns BN₂ groups"}, {"frequency_cm-1": 569, "symmetry": "Bg", "relative_intensity": null, "raman_active": true, "kinetic_energy": "B 65%, N 35%", "motion": "bends BN₂ groups"}, {"frequency_cm-1": 570, "symmetry": "Ag", "relative_intensity": null, "raman_active": true, "kinetic_energy": "B 63%, N 37%", "motion": "bends BN₂ groups"}, {"frequency_cm-1": 570, "symmetry": "Au (∥ b)", "relative_intensity": 4, "raman_active": false, "kinetic_energy": "B 65%, N 35%", "motion": "bends BN₂ groups"}, {"frequency_cm-1": 571, "symmetry": "Bu (⊥ b)", "relative_intensity": 5, "raman_active": false, "kinetic_energy": "B 63%, N 37%", "motion": "bends BN₂ groups"}, {"frequency_cm-1": 577, "symmetry": "Au (∥ b)", "relative_intensity": 6, "raman_active": false, "kinetic_energy": "B 66%, N 33%", "motion": "turns BN₂ groups"}, {"frequency_cm-1": 577, "symmetry": "Bg", "relative_intensity": null, "raman_active": true, "kinetic_energy": "B 66%, N 34%", "motion": "turns BN₂ groups"}, {"frequency_cm-1": 586, "symmetry": "Ag", "relative_intensity": null, "raman_active": true, "kinetic_energy": "B 63%, N 37%", "motion": "bends BN₂ groups"}, {"frequency_cm-1": 587, "symmetry": "Bu (⊥ b)", "relative_intensity": 6, "raman_active": false, "kinetic_energy": "B 66%, N 33%", "motion": "bends BN₂ groups"}, {"frequency_cm-1": 1030, "symmetry": "Ag", "relative_intensity": null, "raman_active": true, "kinetic_energy": "N 100%", "motion": "stretches B–N symmetrically"}, {"frequency_cm-1": 1031, "symmetry": "Bu (⊥ b)", "relative_intensity": 0, "raman_active": false, "kinetic_energy": "N 100%", "motion": "stretches B–N symmetrically"}, {"frequency_cm-1": 1040, "symmetry": "Bu (⊥ b)", "relative_intensity": 0, "raman_active": false, "kinetic_energy": "N 100%", "motion": "stretches B–N symmetrically"}, {"frequency_cm-1": 1042, "symmetry": "Ag", "relative_intensity": null, "raman_active": true, "kinetic_energy": "N 100%", "motion": "stretches B–N symmetrically"}, {"frequency_cm-1": 1696, "symmetry": "Ag", "relative_intensity": null, "raman_active": true, "kinetic_energy": "B 73%, N 27%", "motion": "stretches B–N antisymmetrically"}, {"frequency_cm-1": 1706, "symmetry": "Bu (⊥ b)", "relative_intensity": 100, "raman_active": false, "kinetic_energy": "B 73%, N 27%", "motion": "stretches B–N antisymmetrically"}, {"frequency_cm-1": 1724, "symmetry": "Bu (⊥ b)", "relative_intensity": 67, "raman_active": false, "kinetic_energy": "B 72%, N 28%", "motion": "stretches B–N antisymmetrically"}, {"frequency_cm-1": 1729, "symmetry": "Ag", "relative_intensity": null, "raman_active": true, "kinetic_energy": "B 72%, N 28%", "motion": "stretches B–N antisymmetrically"}]}, "structure": {"cell": {"a": 10.22, "b": 4.117, "c": 13.045, "beta": 91.71}, "sites": [["Eu", "2e", 0.0782, 0.25, 0.4029], ["Eu", "2e", 0.1953, 0.25, 0.8858], ["Eu", "2e", 0.6015, 0.25, 0.3258], ["Eu", "2e", 0.6551, 0.25, 0.8659], ["B", "2e", 0.1619, 0.25, 0.648], ["B", "2e", 0.5801, 0.25, 0.102], ["N", "2e", 0.0524, 0.25, 0.5892], ["N", "2e", 0.2712, 0.25, 0.7081], ["N", "2e", 0.4743, 0.25, 0.1604], ["N", "2e", 0.6927, 0.25, 0.0516], ["I", "2e", 0.076, 0.25, 0.1417], ["I", "2e", 0.6527, 0.25, 0.5951]], "relaxed_in": "r²SCAN", "starting_structure": "a calculated one from the Materials Project"}, "ground_state": {"method": "r²SCAN", "program": "dft", "energy_above_hull_meV_per_atom": 0, "magnetic_order": "ferromagnetic"}, "notes_on_the_results": {"notes": ["The Born charges, as means over directions and each element's atoms, are 2.41 for Eu, 1.17 for B, −2.36 for N and −1.26 for I. A line's dipole needn't follow from the mean Born charges, since their principal values run from −0.25 to 4.14 for B and from −3.56 to −1.78 for N.", "Spin–orbit coupling more than halves the gap in r²SCAN, so these values, which leave it out, may be far off."]}, "run_times": {"this_property": ["r²SCAN finite-difference Γ-point phonons with their ground state (24 atoms, 84 k-points, spin-polarised): 71 min on 16 vCPUs (Intel Xeon).", "r²SCAN single point with Berry-phase polarisation, 49 runs (24 atoms, 108 k-points, spin-polarised): 78 s to 4.7 min each on 16 vCPUs (Intel Xeon), summing to 2.1 h.", "HSE06 single point (24 atoms, 16 k-points, spin-polarised): 2.9 min on 16 vCPUs (Intel Xeon).", "HSE06 DFPT permittivity and Born charges with their ground state (24 atoms, 16 k-points, further k-points of its own for the field's response, spin-polarised): 40 min on 32 vCPUs (Intel Xeon).", "Together these used 75 vCPU-hours."]}}